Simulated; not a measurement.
{"what": "The passage of one Zn atom through monolayer 1H-WSe₂ with a vacancy of one W and three of its Se neighbours (cut from the upper face).", "series": ["Metals through monolayer 1H-WSe₂ with a vacancy of one W and three of its Se neighbours (cut from the upper face) (the metal changes)", "Zn through openings in monolayer 1H-WSe₂ (the opening changes)"], "method": "Plane-wave PAW DFT in our DFT code, with a smooth cutoff about 450 eV, Gaussian smearing of 0.01 eV, a dipole correction and a search for lower electronic states at each minimum and top. Structures, and every value that names no other method, are from r²SCAN+rVV10 on Γ alone, at its own lattice constant. The values of HSE06+rVV10, rev-vdW-DF2, RPBE are single points at those structures, and not their own minima or saddles. HSE06's rVV10 has our DFT code's own fitted damping. RPBE has no dispersion. Each value under energies includes the change that r²SCAN+rVV10 gave on a Γ-centred 3×3 k-mesh. The periodic cell is neutral, with one guest, and the sheet free-standing, with no substrate, metal film or field. Energies are static, with no zero-point or thermal terms, and with collinear spin and no spin–orbit coupling.", "search": "The learned potential PET-MAD-S 1.6 proposed the structures: it dropped the atom on up to ten spots of each face (or of one, where they're alike) and put it at 16 random places in the sheet, all within 2.5 Å of the defect's middle, and relaxed 6 ways through, of which 1 had its minima relaxed in DFT. The minima and tops given here were then relaxed in r²SCAN+rVV10, with every atom free and the cell fixed, the tops by a climbing elastic band. The atom was also dropped into the widest channel in r²SCAN+rVV10 itself. The path is the lowest over all those hops, which may be joined through copies by symmetry. Hops that looked far lower than the highest weren't climbed. No path was tried on which the atom stays behind in place of one of the sheet's, so a lower route may exist.", "lab_check": "The barriers are unchecked, as we found no measured one for a metal's passage through a known opening. Against related measurements, mostly on supported sheets or bulk crystals, r²SCAN+rVV10 missed two of our marks. Taking a top under the free atom's energy plus 0.3 eV as passable, it gave 4 of 5 reported outcomes (3 of them inferred with DFT's help), but not the only one that was blocked, Au at bilayer silica. For K on graphene it gave a binding 46% (0.46 eV) stronger, and a height just over 7% lower, than those on graphite, against marks of 25% and 7%. It met our marks on 6 bond lengths in graphene's holes (1.2% off on average; 4 are EXAFS fits of N-doped carbon powders) and on adatoms' sites and magnetism (5 of 6 right, but not Co's site).", "known_errors": "The search can miss a lower path or minimum. A second one, with other random starts and twice the effort, moved 5 of 58 random cases' barriers by over 0.1 eV: one down by 0.4 eV (53%), and four up by 8 to 14%. Another learned potential led DFT to a barrier over 0.1 eV lower in 2 of 27 (by 4 to 5%), and to such a deeper minimum in 1 of 28 (by 7% of its binding). Cells about twice as large moved 10 barriers by 0.05 eV on average (1.5% of their mean, but 45% of the smallest), and their binding energies by up to 7%, though the cases that depend most on the k-mesh weren't among them. In 4 cases VASP, on the same structures, differed by up to 0.02 eV in the barrier (at most 8%) and up to 0.13 eV in the binding energy (29% of that one).", "definitions": "A minimum counts if the guest has pulled none of the sheet's atoms from its place and lies within 3.3 Å of the defect's axis, or else only where no other was found. A landing is the lowest such one that an atom dropped from that side relaxed into, which can lie within the sheet, or at which the proposed paths stopped at over 2.2 Å from the middle on that side, if the way from there has the same top. A barrier is the path's top over that landing, so it leaves out the energy to get away again afterwards. The binding energy is the free atom's and the empty sheet's, less that of the deepest minimum that counts, which needn't lie on the path. A height is over the sheet's middle plane, as that lies about the atom. The solid metal is hcp Zn.", "empty_sheet": {"cell": "W26Se51", "unstrained_lattice_constant_A": 3.299, "faces_are_alike": false, "widest_straight_channel_radius_to_the_nuclei_A": 1.76, "cell_moment_muB": {"r²SCAN+rVV10": 0.0, "HSE06+rVV10": 0.0, "rev-vdW-DF2": 0.0, "RPBE": 0.0}, "highest_filled_and_lowest_empty_level_from_the_upper_vacuum_eV": {"r²SCAN+rVV10": [-5.17, -4.31], "HSE06+rVV10": [-5.39, -4.2]}, "about": "This is the lowest form that was found from starts near the plain cut. One whose atoms have hopped to other sites could be lower.", "largest_move_as_the_opening_relaxed_A": 2.64, "rebuilt": "Its lowest form that was found, which is used here, has moved one Se from a height of -1.7 to 0.9 Å."}, "free_atom_moment_muB": {"r²SCAN+rVV10": 0.0, "HSE06+rVV10": 0.0, "rev-vdW-DF2": 0.0, "RPBE": 0.0}, "outcome": "In r²SCAN+rVV10 the opening holds the atom 1.6 eV more tightly than the perfect sheet does, so getting away costs more than passing.", "energies": {"barrier_from_above_eV": {"r²SCAN+rVV10": 0.34, "HSE06+rVV10": 0.32, "rev-vdW-DF2": 0.36, "RPBE": 0.32}, "barrier_from_below_eV": {"r²SCAN+rVV10": 0.2, "HSE06+rVV10": 0.16, "rev-vdW-DF2": 0.19, "RPBE": 0.14}, "binding_energy_eV": {"r²SCAN+rVV10": 1.8, "HSE06+rVV10": 1.77, "rev-vdW-DF2": 1.29, "RPBE": 0.87}, "top_over_the_free_atom_eV": {"r²SCAN+rVV10": -1.46, "HSE06+rVV10": -1.45, "rev-vdW-DF2": -0.93, "RPBE": -0.55}, "deepest_minimum_over_the_solid_metal_eV": {"r²SCAN+rVV10": -0.12}, "top_over_the_solid_metal_eV": {"r²SCAN+rVV10": 0.23}, "deepest_minimum_over_an_adatom_on_the_perfect_sheet_eV": {"r²SCAN+rVV10": -1.62, "HSE06+rVV10": -1.55, "rev-vdW-DF2": -1.15, "RPBE": -0.99}, "top_over_an_adatom_on_the_perfect_sheet_eV": {"r²SCAN+rVV10": -1.28, "HSE06+rVV10": -1.23, "rev-vdW-DF2": -0.79, "RPBE": -0.67}}, "agreement": {"barrier_from_above": "The 4 functionals span 0.04 eV (12% of r²SCAN+rVV10's value), and agree on the sign.", "binding_energy": "The 4 functionals span 0.93 eV (52% of r²SCAN+rVV10's value), and agree on the sign.", "top_over_the_free_atom": "The 4 functionals span 0.91 eV (62% of r²SCAN+rVV10's value), and agree on the sign."}, "rates": {"about": "log₁₀ of the passages a second of an atom at the upper landing, by Arrhenius's law with an assumed, and not calculated, attempt frequency of 10¹³ per second. It leaves out getting away on the far side, and the atom's leaving by easier ways.", "at_100_C": {"r²SCAN+rVV10": 8.4, "HSE06+rVV10": 8.7, "rev-vdW-DF2": 8.1, "RPBE": 8.7, "spread_in_decades": 0.5}, "at_400_C": {"r²SCAN+rVV10": 10.5, "HSE06+rVV10": 10.6, "rev-vdW-DF2": 10.3, "RPBE": 10.6, "spread_in_decades": 0.3}}, "landing_from_above": {"height_A": 0.25, "nearest_neighbours_A": {"Se": [2.46, 2.53, 2.53], "W": [2.71, 2.72]}, "guest_hirshfeld_moment_muB": 0.0, "guest_bader_charge_e": 0.41, "largest_move_of_a_sheet_atom_A": 0.46, "cell_moment_muB": {"r²SCAN+rVV10": 0.0, "HSE06+rVV10": 0.0, "rev-vdW-DF2": 0.0, "RPBE": 0.0}, "highest_filled_and_lowest_empty_level_from_the_upper_vacuum_eV": {"r²SCAN+rVV10": [-5.26, -4.62], "HSE06+rVV10": [-5.49, -4.53]}}, "landing_from_below": {"height_A": -1.16, "nearest_neighbours_A": {"Se": [2.47, 2.47, 2.55], "W": [2.69, 2.7]}, "guest_hirshfeld_moment_muB": 0.0, "guest_bader_charge_e": 0.41, "largest_move_of_a_sheet_atom_A": 0.65, "cell_moment_muB": {"r²SCAN+rVV10": 0.0, "HSE06+rVV10": 0.0, "rev-vdW-DF2": 0.0, "RPBE": 0.0}, "highest_filled_and_lowest_empty_level_from_the_upper_vacuum_eV": {"r²SCAN+rVV10": [-5.13, -4.56], "HSE06+rVV10": [-5.34, -4.46]}}, "top_of_the_path": {"height_A": -0.35, "nearest_neighbours_A": {"Se": [2.33, 2.39, 2.39]}, "guest_hirshfeld_moment_muB": 0.0, "guest_bader_charge_e": 0.58, "largest_move_of_a_sheet_atom_A": 0.7, "cell_moment_muB": {"r²SCAN+rVV10": 0.0, "HSE06+rVV10": 0.0, "rev-vdW-DF2": 0.0, "RPBE": 0.0}, "highest_filled_and_lowest_empty_level_from_the_upper_vacuum_eV": {"r²SCAN+rVV10": [-5.21, -4.68], "HSE06+rVV10": [-5.44, -4.6]}, "energy_of_bending_the_sheet_alone_eV": 1.08}, "path": {"about": "From above to below, in r²SCAN+rVV10, without the finer mesh. Energies count from the landing from above, and the images' include the smearing's entropy.", "steps": [{"minimum_eV": 0.0, "height_A": 0.25, "nearest_neighbours_A": {"Se": [2.46, 2.53, 2.53], "W": [2.71, 2.72]}}, {"hop": "climbed", "top_eV": 0.37, "images_height_A": [0.25, -0.05, -0.35, -0.75, -1.16], "images_eV": [0.0, 0.14, 0.37, 0.24, 0.18], "images_cell_moment_muB": [0, 0, 0, 0, 0]}, {"minimum_eV": 0.18, "height_A": -1.16, "nearest_neighbours_A": {"Se": [2.47, 2.47, 2.55], "W": [2.69, 2.7]}}], "crosses_this_far_from_the_axis_A": 0.3}, "structures": {"about": "Cartesian positions in Å, from r²SCAN+rVV10, of the guest and of 24 of the sheet's atoms about its way.", "cell": [[14.846, 8.572, 0.0], [-14.846, 8.572, 0.0], [0.0, 0.0, 17.0]], "empty": ["W 3.30 0.01 -0.01", "Se 4.90 -0.91 1.67", "Se 4.91 -0.97 -1.68", "Se -3.05 1.76 1.53", "Se -3.29 1.90 -1.81", "Se 1.18 -0.68 0.91", "W -1.62 2.91 -0.21", "Se 0.07 1.68 -1.38", "Se -1.61 4.69 1.58", "W 1.68 2.93 -0.11", "Se 3.20 1.92 1.63", "Se 3.30 1.84 -1.72", "Se 1.62 4.75 1.62", "W -1.69 -2.92 -0.11", "Se -0.06 -3.73 1.63", "Se 0.05 -3.77 -1.72", "W 1.64 -2.86 -0.01", "Se 3.24 -3.79 1.67", "Se 3.29 -3.77 -1.68", "Se -3.30 -3.78 1.62", "Se -3.30 -3.86 -1.76", "Se -4.87 -0.95 1.58", "W -3.34 -0.05 -0.21", "Se -1.42 -0.90 -1.38"], "landing_from_above": ["Zn -0.59 0.34 0.23", "W 3.29 -0.09 0.02", "Se 4.91 -0.92 1.69", "Se 4.90 -0.99 -1.69", "Se -3.16 1.82 1.58", "Se -3.29 1.90 -1.74", "Se 1.31 -0.75 1.35", "W -1.58 2.84 -0.13", "Se 0.08 1.78 -1.73", "Se -1.59 4.67 1.59", "W 1.58 2.90 -0.16", "Se 3.15 1.91 1.58", "Se 3.27 1.78 -1.69", "Se 1.59 4.71 1.60", "W -1.72 -2.81 -0.16", "Se -0.08 -3.68 1.58", "Se 0.09 -3.73 -1.69", "W 1.72 -2.81 0.02", "Se 3.26 -3.79 1.69", "Se 3.31 -3.75 -1.69", "Se -3.28 -3.73 1.60", "Se -3.30 -3.84 -1.76", "Se -4.84 -0.96 1.59", "W -3.25 -0.05 -0.14", "Se -1.50 -0.96 -1.74"], "landing_from_below": ["Zn 0.76 -0.45 -0.93", "W 3.26 -0.05 0.00", "Se 4.89 -0.92 1.69", "Se 4.90 -0.98 -1.67", "Se -3.07 1.77 1.53", "Se -3.32 1.92 -1.82", "Se 1.37 -0.79 1.52", "W -1.63 2.86 -0.21", "Se 0.06 1.80 -1.65", "Se -1.60 4.67 1.56", "W 1.64 2.89 -0.15", "Se 3.18 1.91 1.61", "Se 3.31 1.81 -1.71", "Se 1.60 4.71 1.59", "W -1.69 -2.87 -0.15", "Se -0.07 -3.71 1.61", "Se 0.09 -3.77 -1.71", "W 1.68 -2.81 0.00", "Se 3.25 -3.78 1.69", "Se 3.30 -3.75 -1.67", "Se -3.28 -3.75 1.59", "Se -3.29 -3.86 -1.77", "Se -4.84 -0.95 1.56", "W -3.30 -0.02 -0.21", "Se -1.54 -0.95 -1.66"], "top_of_the_path": ["Zn 0.14 -0.08 -0.28", "W 3.24 -0.07 0.03", "Se 4.89 -0.92 1.70", "Se 4.87 -0.98 -1.66", "Se -3.07 1.77 1.53", "Se -3.29 1.90 -1.80", "Se 1.36 -0.78 1.58", "W -1.59 2.85 -0.20", "Se 0.09 1.82 -1.73", "Se -1.58 4.66 1.56", "W 1.62 2.91 -0.16", "Se 3.17 1.92 1.59", "Se 3.29 1.79 -1.69", "Se 1.60 4.72 1.59", "W -1.71 -2.86 -0.16", "Se -0.08 -3.71 1.59", "Se 0.10 -3.75 -1.69", "W 1.68 -2.77 0.03", "Se 3.24 -3.78 1.70", "Se 3.29 -3.73 -1.66", "Se -3.29 -3.75 1.59", "Se -3.31 -3.86 -1.78", "Se -4.83 -0.96 1.56", "W -3.26 -0.05 -0.20", "Se -1.54 -0.99 -1.73"]}, "run_times": ["relaxation with r²SCAN+rVV10 in our DFT code (3 atoms): 8 s on 8 vCPUs (AMD EPYC).", "starting structures, relaxed by the learned potential PET-MAD-S 1.6 (77 atoms): 71 s on 4 vCPUs (AMD EPYC).", "r²SCAN+rVV10 relaxations in our DFT code, with searches for lower electronic states, 31 runs (77 to 78 atoms): 154 to 4,317 s each on 16 vCPUs (AMD EPYC, AMD EPYC 9755, Intel Xeon).", "a search for resting places and paths, by the learned potential PET-MAD-S 1.6 (78 atoms): 308 s on 8 vCPUs (AMD EPYC).", "r²SCAN+rVV10 climbing elastic band in our DFT code, with a search for lower electronic states at its top, 2 runs (78 atoms): 391 to 488 s each on 16 vCPUs (AMD EPYC).", "single points in our DFT code, with searches for lower electronic states, by r²SCAN+rVV10, rev-vdW-DF2, RPBE, 5 runs (1 to 78 atoms): 27 to 1,038 s each on 16 vCPUs (AMD EPYC, Intel Xeon).", "HSE06+rVV10 single point in our DFT code, started from r²SCAN+rVV10's, with searches for lower electronic states, 3 runs (78 atoms): 73 to 142 s each on one H100.", "single points in our DFT code, with searches for lower electronic states, by r²SCAN+rVV10 (77 atoms): 692 s on 16 vCPUs (AMD EPYC).", "HSE06+rVV10 single point in our DFT code, started from r²SCAN+rVV10's, with searches for lower electronic states, 2 runs (1 to 77 atoms): 12 to 62 s each on one H200.", "r²SCAN+rVV10 relaxation of the solid metal in our DFT code (2 atoms): 20 s on 8 vCPUs (AMD EPYC)."]}